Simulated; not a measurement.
{"formula": "Mg14FeVO16", "space_group": "Pmmm", "property": "effective masses", "method": {"name": "r²SCAN+U without spin–orbit coupling or phonons, as the bare bands' conductivity masses, averaged over each edge's carriers at 300 K", "program": "The DFT code and BoltzTraP2 26.3.1"}, "notes": ["A carrier's mass is the harmonic mean over directions.", "The distance to the next band is the least at one k-point, among the states within 0.1 eV of the edge.", "The moments are held in their order, which a real crystal may have lost at 300 K. Another order, even of nearly the same energy, can halve or double a heavy mass.", "Values are capped at 50 mₑ. A heavier mass is only rough, and the interpolation's noise can make it far too light.", "The calculated cell is nearly 32 copies of a smaller one. That folds the bands, so the next band can be the same one, brought from another wavevector.", "These masses can depend strongly on the U, and with the same U two codes differed by a quarter in one of our tests. Real carriers in such a crystal may hop as small polarons, which are left out.", "The remaining notes are on the crystal's structure and ground state.", "In our tests on oxides, the gap in r²SCAN with a U missed measured ones by 0.5 eV on average, and was about as often too wide as too narrow.", "r²SCAN+U can choose the wrong magnetic order, or give one to a crystal that really has none."], "caution": "Some of these results are doubtful; see the notes after them.", "values": {"electron_mass_mₑ": 8.1, "electron_masses_by_direction_mₑ": {"along b": 3.8, "along a": 18, "along c": 18}, "electron_density_of_states_mass_mₑ": 5.1, "effective_density_of_conduction_states_at_300_K_per_cm3": 2.8e+20, "distance_to_the_next_conduction_band_of_its_spin_eV": 0.01, "hole_mass_mₑ": "over 50", "hole_masses_by_direction_mₑ": {"along b": 33, "along a": 41, "along c": "over 50"}, "hole_density_of_states_mass_mₑ": 28, "effective_density_of_valence_states_at_300_K_per_cm3": 3.6e+21, "distance_to_the_next_valence_band_of_its_spin_eV": 0.0}, "structure": {"cell": {"a": 4.234, "b": 8.413, "c": 8.465}, "sites": [["Mg", "1a", 0, 0, 0], ["Mg", "1e", 0, 0.5, 0], ["Mg", "2o", 0.5, 0.2495, 0], ["Mg", "2p", 0.5, 0.249, 0.5], ["Mg", "2s", 0.5, 0, 0.2504], ["Mg", "2t", 0.5, 0.5, 0.249], ["Mg", "4u", 0, 0.2491, 0.248], ["Fe", "1c", 0, 0, 0.5], ["V", "1g", 0, 0.5, 0.5], ["O", "1b", 0.5, 0, 0], ["O", "1d", 0.5, 0, 0.5], ["O", "1f", 0.5, 0.5, 0], ["O", "1h", 0.5, 0.5, 0.5], ["O", "2m", 0, 0.251, 0], ["O", "2n", 0, 0.2468, 0.5], ["O", "2q", 0, 0, 0.242], ["O", "2r", 0, 0.5, 0.2457], ["O", "4v", 0.5, 0.2504, 0.251]], "relaxed_in": "r²SCAN+U (U = 2.5 eV on Fe and 1 eV on V)", "starting_structure": "a calculated one from the Materials Project"}, "ground_state": {"method": "r²SCAN+U", "program": "dft", "energy_above_hull_meV_per_atom": 31, "magnetic_order": "antiferromagnetic"}, "notes_on_the_results": {"notes": ["Holes: 33.1 mₑ along b, 40.6 along a and 270 along c, with a harmonic mean of 51. Their density-of-states mass, with all bands and valleys, is 27.5 mₑ. At the edge's own wavevector, the next band of its spin lies 0.02 eV lower. Among the states within 0.1 eV of the edge, that vertical distance falls to zero.", "The remaining notes are on the crystal's structure and ground state.", "The lowest calculated mixture of competing phases rests on the fitted energy of Fe, with which that metal's compounds are usually off by 0.1 eV for each of its atoms, and seldom by over 0.3. Alloys and other metal-rich compounds of Fe are left out in r²SCAN+U, and one of them might lower the mixture."], "on_the_method": {"known_error": "We have no test on magnets or on bands as narrow as its electrons' and holes', whose masses depend strongly on the functional and the U, and whose real carriers often hop as small polarons."}}, "run_times": {"this_property": ["r²SCAN+U single point with band energies, 7 runs (64 atoms, 96 k-points, spin-polarised): from 23 s (bands at 1 k-point) to 13 min (bands at 320 k-points) on 16 vCPUs (AMD EPYC), summing to 31 min.", "BoltzTraP2, band interpolation and Boltzmann transport (64 atoms, 12 bands, 453 irreducible k-points): 14 s on 4 vCPUs (AMD EPYC).", "Together these used 8.4 vCPU-hours."]}}